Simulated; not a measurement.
{"formula": "Sr2ErCu2GaO7", "space_group": "Ima2", "property": "band gap and magnetic moments under pressure", "method": {"name": "r²SCAN, from cells of slightly less and more volume with the shape and atoms relaxed, at 0 K", "program": "our DFT code", "known_error": "In our tests of r²SCAN on nine mostly stiff crystals without moments, the gap's dE/d ln V was on average 1.0 eV from the measured one and its dE/dP 7 meV per GPa, though a soft crystal's error per GPa can be many times that, and those tests say nothing of a magnet's slopes; none of those tests used our PAW files with 4f in the core."}, "notes": ["With 4f held in the core, the band edges are those of the other electrons, and the real crystal may have a 4f level between them.", "The remaining notes are on the crystal's structure and ground state.", "Er is calculated as trivalent, with its 4f electrons held in the core, so their moment and levels are left out. Its PAW file is pslibrary's, regenerated with an added f projector that was set by agreement with VASP.", "r²SCAN can choose the wrong magnetic order, or give one to a crystal that really has none."], "caution": "Some of these results are doubtful; see the notes after them.", "structure": {"cell": {"a": 22.885, "b": 5.44, "c": 5.352}, "sites": [["Sr", "8c", 0.1504, 0.0147, 0], ["Er", "4a", 0, 0, 0.002], ["Cu", "8c", 0.0699, 0.5007, 0.0033], ["Ga", "4b", 0.25, 0.5698, 0.959], ["O", "4b", 0.25, 0.615, 0.6074], ["O", "8c", 0.061, 0.2401, 0.2436], ["O", "8c", 0.0631, 0.7599, 0.7635], ["O", "8c", 0.1757, 0.04, 0.5232]], "relaxed_in": "r²SCAN", "starting_structure": "a calculated one from the Materials Project"}, "values": {"gap_slope_with_pressure_meV_per_GPa": null, "gap_slope_with_log_volume_eV": null, "least_direct_gap_slope_with_log_volume_eV": -0.23, "log_moment_slope_with_log_volume": 0.36, "hydrostatic_bulk_modulus_GPa": 119}, "ground_state": {"method": "r²SCAN", "program": "our DFT code", "energy_above_hull_meV_per_atom": 2, "band_gap_eV": 0.5, "magnetic_order_without_4f_moments": "antiferromagnetic"}, "notes_on_the_results": {"notes": ["With 2% less and more volume (steps of 0.02 in ln V), and the shape and atoms relaxed, in the same magnetic order, the pressure changes by +2.54 and −2.20 GPa, which is a bulk modulus of 119 GPa. Each 1% of volume changes a by 0.48%, b by 0.28% and c by 0.24%.", "The r²SCAN gap changes by −10 meV when squeezed and by +22 meV when stretched. Those make no single slope. The squeezed side alone gives a dE/d ln V of 0.51 eV and the stretched side 1.11, and neither counts as a result.", "The least direct gap changes by +4 meV when squeezed and by −5 meV when stretched, so its dE/d ln V is −0.23 eV and its dE/dP is 1.9 meV per GPa.", "The integral of the spin density's size, which is 0.11 μB per atom, changes by −0.68% when squeezed and by +0.78% when stretched, so d ln m/d ln V is 0.36.", "A slope of under 1 eV in the volume is within the method's error, so even its sign is unsure.", "The remaining notes are on the crystal's structure and ground state.", "Without a U, the gap in r²SCAN of a compound with moments on an open d shell can be several times too narrow."]}, "run_times": {"this_property": ["Our DFT code, r²SCAN relaxation in a fixed cell, 6 runs (26 atoms, 147 k-points, spin-polarised): from 92 s (2 steps) to 2.9 min (5 steps) on 16 vCPUs (AMD EPYC), summing to 15 min.", "Our DFT code, r²SCAN single point with band energies, 3 runs (26 atoms, 147 k-points, bands at 43 k-points, spin-polarised): 67 to 81 s each on 16 vCPUs (AMD EPYC), summing to 3.6 min.", "Together these used 5.0 vCPU-hours."]}}